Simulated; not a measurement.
{"formula": "BaCoCr2O8", "space_group": "C2/m", "property": "band gap and magnetic moments under pressure", "method": {"name": "r²SCAN+U (U = 2.3 eV on Co and 1 eV on Cr), from cells of slightly less and more volume with the shape and atoms relaxed, at 0 K", "program": "dft", "known_error": "In our tests of r²SCAN on nine mostly stiff crystals without moments, the gap's dE/d ln V was on average 1.0 eV from the measured one and its dE/dP 7 meV per GPa, though a soft crystal's error per GPa can be many times that, and those tests say nothing of a magnet's slopes."}, "notes": ["The remaining notes are on the crystal's structure and ground state.", "In our tests on oxides, the gap in r²SCAN with a U missed measured ones by 0.5 eV on average, and was about as often too wide as too narrow.", "r²SCAN+U can choose the wrong magnetic order, or give one to a crystal that really has none.", "With a U, an order of the d orbitals can distort a crystal far more than it really does."], "caution": "Some of these results are doubtful; see the notes after them.", "structure": {"cell": {"a": 9.372, "b": 5.47, "c": 7.195, "beta": 90.48}, "sites": [["Ba", "2a", 0, 0, 0], ["Co", "2c", 0, 0, 0.5], ["Cr", "4i", 0.3352, 0, 0.2502], ["O", "4i", 0.1702, 0, 0.324], ["O", "4i", 0.3311, 0, 0.0237], ["O", "8j", 0.0802, 0.2526, 0.6807]], "relaxed_in": "r²SCAN+U (U = 2.3 eV on Co and 1 eV on Cr)", "starting_structure": "a calculated one from the Alexandria database"}, "values": {"gap_slope_with_pressure_meV_per_GPa": -41.8, "gap_slope_with_log_volume_eV": 2.74, "least_direct_gap_slope_with_log_volume_eV": 2.07, "log_moment_slope_with_log_volume": -0.08, "hydrostatic_bulk_modulus_GPa": 65.7}, "ground_state": {"method": "r²SCAN+U", "program": "dft", "energy_above_hull_meV_per_atom": 13, "band_gap_eV": 1.78, "magnetic_order": "ferromagnetic", "kind_of_order_is_decided_in_this_method": false}, "notes_on_the_results": {"notes": ["With 2% less and more volume (steps of 0.02 in ln V), and the shape and atoms relaxed, in the same magnetic order, the pressure changes by +1.38 and −1.25 GPa, which is a bulk modulus of 65.7 GPa. Each 1% of volume changes a by 0.25%, b by 0.22% and c by 0.54%, and the angles too.", "The r²SCAN+U gap changes by −56 meV when squeezed and by +54 meV when stretched, so dE/d ln V is 2.74 eV and dE/dP is −41.8 meV per GPa.", "The least direct gap changes by −41 meV when squeezed and by +42 meV when stretched, so its dE/d ln V is 2.07 eV and its dE/dP is −31.5 meV per GPa.", "The integral of the spin density's size, which is 0.26 μB per atom, changes by +0.16% when squeezed and by −0.15% when stretched, so d ln m/d ln V is −0.08. The net moment doesn't change.", "Its elastic constants didn't settle whether the structure is mechanically stable, and these results are for it with its symmetry kept.", "The remaining notes are on the crystal's structure and ground state.", "The crystal's structure is within 0.1 Å of space group P-3m1.", "The crystal's relaxation began in space group P-3m1 with 12 atoms in the primitive cell, and didn't keep that symmetry.", "The magnetic order is undecided, since the lowest states are too close to rank with confidence.", "The gap depends on the order: in r²SCAN+U and on the same k-points, another state, with opposed spins and no net moment, has a gap that is 0.08 eV wider."]}, "run_times": {"this_property": ["r²SCAN+U relaxation in a fixed cell, 7 runs (12 atoms, 240 k-points, spin-polarised): from 12 s (1 step) to 41 s (5 steps) on 16 vCPUs (AMD EPYC), summing to 3.3 min.", "r²SCAN+U single point with band energies, 3 runs (12 atoms, 240 k-points, bands at 51 k-points, spin-polarised): 15 to 19 s each on 16 vCPUs (AMD EPYC), summing to 49 s.", "Together these used 66 vCPU-minutes."]}}